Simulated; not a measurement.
{"formula": "La7Pt4Au", "space_group": "Cm", "property": "orbital make-up of the electronic states", "method": {"name": "r²SCAN, with Löwdin's projections of the states", "program": "our DFT code", "known_error": "In our tests on 61 crystals, our DFT code and VASP agreed within 0.05 eV on a centre and 1 point on a share nine times in ten, but another choice of orbitals often changes a share by 10 to 60% of itself, and typically moves a centre by 0.1 eV, or by 0.3 for an early metal's d and 0.7 for a metal's p."}, "notes": ["Our DFT code projects the states on free atoms' orbitals, made orthogonal by Löwdin's method, and our own script averages over energy, so counts and shares are approximate.", "A shell's centre is the mean energy of the middle 80% of its filled states, over all its element's atoms, and its marks are the means around their 10% and 90% points. Its count includes its share of the bonds, so a formally empty shell has one too.", "Energies are from the Fermi level, and states are counted down to −12 eV, or −17 for La 5d. A shell may have gaps between its marks, so its centre is a mean and needn't be a level. Weight in a distant band can pull a mark far out, and the centre too.", "Densities of states are of both spins, and are converged to about 5%, except beside narrow peaks and in dips. Those at the Fermi level are averaged over about 0.1 eV, so beside a steep edge they take in its tail.", "The rest of the states lies in shells that aren't named, such as most elements' outer s, or in no orbital, as between the atoms. Most metals' empty p shells aren't projected on, so their neighbours' counts and shares take in part of that weight.", "The d shell of La is wide enough to take in part of the neighbours' states, so its weight in the filled states and at the Fermi level can be too high.", "The f shell of La is empty in the free atom, so its count is mixed in from other states, and its weight in the filled states and at the Fermi level depends much on the projection.", "These states are calculated without spin–orbit coupling, which would split Au 5d and Pt 5d."], "structure": {"cell": {"a": 14.132, "b": 4.113, "c": 12.815, "beta": 103.29}, "sites": [["La", "2a", 0, 0, 0], ["La", "2a", 0.0881, 0, 0.5749], ["La", "2a", 0.2912, 0, 0.4328], ["La", "2a", 0.3914, 0, 0.7351], ["La", "2a", 0.5469, 0, 0.2788], ["La", "2a", 0.7012, 0, 0.8368], ["La", "2a", 0.7814, 0, 0.1388], ["Pt", "2a", 0.0462, 0, 0.7877], ["Pt", "2a", 0.1608, 0, 0.2075], ["Pt", "2a", 0.347, 0, 0.9661], ["Pt", "2a", 0.7419, 0, 0.6059], ["Au", "2a", 0.9251, 0, 0.366]], "relaxed_in": "r²SCAN", "starting_structure": "a calculated one from the Alexandria database"}, "values": {"filled_shells": {"La 5d": {"electrons_per_atom": 2.1, "centre_eV": -2.29, "lower_mark_eV": -4.5, "upper_mark_eV": -0.2}, "La 4f": {"electrons_per_atom": 0.2, "centre_eV": -2.46, "lower_mark_eV": -4.3, "upper_mark_eV": -0.2}, "Pt 5d": {"electrons_per_atom": 8.9, "centre_eV": -3.69, "lower_mark_eV": -4.2, "upper_mark_eV": -3.2}, "Au 5d": {"electrons_per_atom": 9.5, "centre_eV": -5.33, "lower_mark_eV": -5.5, "upper_mark_eV": -5.0}}, "states_at_the_fermi_level_per_eV_per_atom": 0.78, "mean_states_per_eV_per_atom_in_ranges_from_the_fermi_level": {"−1.5 to 0 eV": 0.61, "−0.3 to 0 eV": 0.75, "0 to 0.3 eV": 0.99, "0 to 1.5 eV": 1.37}, "shares_at_the_fermi_level_percent": {"La 5d": 70, "La 4f": 7, "Pt 5d": 4, "Au 5d": 1, "the rest": 19}, "states_at_the_fermi_level_per_eV_per_atom_of_its_element": {"La 5d": 0.93, "La 4f": 0.099, "Pt 5d": 0.085, "Au 5d": 0.056}}, "ground_state": {"method": "r²SCAN", "program": "our DFT code", "energy_above_hull_meV_per_atom": 45, "magnetic_order": "none"}, "notes_on_the_results": {"notes": ["Within 1.5 eV of the Fermi level the density of states, per eV and atom and averaged over about 0.1 eV, is highest (1.88) at the upper end of that range. Within 1.5 eV of the Fermi level it is lowest (0.35) at the lower end of that range."]}, "run_times": {"this_property": ["Our DFT code, r²SCAN single point with density of states (12 atoms, 243 k-points, 1,734-point k-mesh for the density of states): 7.2 min on 16 vCPUs (Intel Xeon)."]}}